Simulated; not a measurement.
{"material": "YIn on Si(001)", "family": "metallic compounds on silicon and germanium", "design": {"semiconductor": "Si", "face": "(001)", "contact": "YIn"}, "name": "YIn on Si(001)", "semiconductor": "Si", "semiconductor_face": "(001)", "contact": "YIn", "contact_structure": "relaxed from COD 1539397", "contact_space_group": "Pm-3m", "spin": "none, so any magnetic order is left out", "terminating_element": null, "segregated_element": null, "method": "Periodic cells of alternating semiconductor and contact, each with two interfaces and its own orientation of the contact, which takes the strain. The learned potential PET-MAD chose each cell's endings and arrangement. Our DFT code then relaxed all but the semiconductor's middle in r²SCAN (PAW, 480 eV). A barrier joins r²SCAN's Fermi level to the bulk's HSE06 band edges through the electrostatic potential in that middle, with spin–orbit coupling in the valence edge. It and the interface energy are means of the cell's two interfaces. The interface energy is against the bulk semiconductor and the strained contact, whose strain energy is the learned potential's, at the chemical potentials given, which are in the middle of any range that is left free, and against the pure element for any added atoms. That with no reservoir has each cell at the potentials that favour it least, of those that the two crystals allow. A relaxation has settled once its forces are under 0.12 eV/Å and the next step promises under 0.03 eV, or once they are under 0.35 eV/Å and two steps have gained under 0.03 eV.", "check_against_measurements": {"summary": "This method failed its comparison with measurements on such contacts. Against published barriers of 12 compound contacts on Si and Ge, half of them sputtered nitrides and most with one reading, it was 0.30 eV off (root mean square). The difference between two contacts was 0.36 eV off, which is worse than the 0.26 eV of predicting none, and had the right sign in only 7 of 18 pairs that differ by 0.2 eV or more. Three of the nitrides, including the worst miss, had an amorphous layer at the interface, which the calculation lacks, but it fails without them too. SiGe and interface energies are unchecked. So these values are this method's, and aren't known to be a real contact's.", "properties": {}}, "notes": ["every interface is clean and at 0 K; the search lets the outer 3 to 4 Å of each crystal mix, which for a reactive metal can take up most or all of the contact, as that may be only 11 Å thick", "the search is short and can miss the lowest arrangement, and the barriers have no image lowering or band bending", "the k-mesh is shifted to leave out the zone's centre, so states at a band's very edge aren't sampled; a negative barrier means that the Fermi level lies in the band, and its size is rough", "VASP supplied the band edges' small steps from the k-mesh to the true extrema, and the spin–orbit shift"], "caution": "Some of these results are doubtful; see the notes after them.", "electron_barrier_eV": 0.05, "hole_barrier_eV": 1.07, "hse06_band_gap_eV": 1.12, "interface_energy_J_per_m2": -0.01, "interface_energy_with_no_reservoir_J_per_m2": 0.42, "values_are": "means over the cells", "cells_without_a_result": 0, "barrier_standard_error_eV": 0.08, "barrier_standard_error_is": "from the 0.14 eV by which such a contact's cells usually scatter", "chemical_potentials_against_the_elements_eV": {"Si": 0.0, "Y": -0.62, "In": -0.62}, "cells": [{"contact_face": "(100)", "contact_strains_percent": [2.5, 2.5], "area_angstrom2": 59.2, "formula": "In16Si64Y20", "electron_barrier_eV": -0.01, "hole_barrier_eV": 1.13, "interface_energy_J_per_m2": -0.06, "k_mesh": [4, 4, 1], "largest_force_eV_per_angstrom": 0.097, "relaxation_settled": true, "thickest_mixed_layer_angstrom": 0.0, "contact_atoms": 36, "contact_atoms_over_3.6_angstrom_from_the_semiconductors": 20, "structure_from_the_learned_potential": {"lattice_angstrom": [[7.693, 0.0, 0.0], [0.0, 7.693, 0.0], [3.848, -1.934, 37.133]], "species": ["In", "In", "In", "In", "Y", "Y", "Y", "Y", "Si", "Si", "Si", "Si", "Si", "Si", "Si", "Si", "Si", "Si", "Si", "Si", "Si", "Si", "Si", "Si", "Si", "Si", "Si", "Si", "Si", "Si", "Si", "Si", "Si", "Si", "Si", "Si", "Si", "Si", "Si", "Si", "Si", "Si", "Si", "Si", "Si", "Si", "Si", "Si", "Si", "Si", "Si", "Si", "Si", "Si", "Si", "Si", "Si", "Si", "Si", "Si", "Si", "Si", "Si", "Si", "Si", "Si", "Si", "Si", "Si", "Si", "Si", "Si", "Y", "Y", "Y", "Y", "In", "In", "In", "In", "Y", "Y", "Y", "Y", "In", "In", "In", "In", "Y", "Y", "Y", "Y", "In", "In", "In", "In", "Y", "Y", "Y", "Y"], "cartesian_positions_angstrom": [[7.695, 1.93, -13.19], [7.695, 5.777, -13.19], [3.848, 5.777, -13.19], [3.848, 1.93, -13.19], [5.773, 3.853, -11.261], [1.927, 3.853, -11.261], [5.773, 7.699, -11.261], [1.927, 7.699, -11.26], [7.699, 1.931, -10.24], [3.853, 1.931, -10.24], [7.699, 5.777, -10.24], [3.853, 5.777, -10.24], [1.932, 5.772, -8.824], [1.932, 1.926, -8.824], [5.778, 5.772, -8.824], [5.778, 1.926, -8.824], [1.926, 7.695, -7.476], [1.925, 3.849, -7.476], [5.772, 3.849, -7.476], [5.772, 7.695, -7.476], [3.848, 3.848, -6.122], [3.848, 0.001, -6.122], [0.002, 3.848, -6.121], [0.002, 0.001, -6.122], [3.846, 5.77, -4.76], [3.846, 1.923, -4.76], [0.0, 5.77, -4.76], [0.0, 1.923, -4.76], [5.77, 1.923, -3.4], [5.77, 5.77, -3.4], [1.923, 1.923, -3.4], [1.923, 5.77, -3.4], [5.77, 3.846, -2.04], [5.77, 7.693, -2.04], [1.923, 3.846, -2.04], [1.923, 7.693, -2.04], [0.0, 0.0, -0.68], [0.0, 3.846, -0.68], [3.846, 0.0, -0.68], [3.846, 3.846, -0.68], [0.0, 1.923, 0.68], [0.0, 5.77, 0.68], [3.846, 1.923, 0.68], [3.846, 5.77, 0.68], [1.923, 5.77, 2.04], [1.923, 1.923, 2.04], [5.77, 5.77, 2.04], [5.77, 1.923, 2.04], [1.923, 7.693, 3.4], [1.923, 3.846, 3.4], [5.77, 7.693, 3.4], [5.77, 3.846, 3.4], [3.846, 3.846, 4.76], [3.846, 0.0, 4.76], [0.0, 3.846, 4.76], [0.0, 0.0, 4.76], [3.845, 5.769, 6.12], [3.845, 1.923, 6.12], [7.692, 5.77, 6.122], [7.692, 1.923, 6.122], [5.766, 1.919, 7.474], [1.923, 5.765, 7.474], [5.767, 5.765, 7.474], [1.923, 1.919, 7.474], [5.768, 7.688, 8.821], [5.768, 3.841, 8.821], [1.922, 3.841, 8.821], [1.921, 7.688, 8.821], [3.844, 3.84, 10.234], [3.844, 7.687, 10.234], [7.69, 3.84, 10.234], [7.69, 7.687, 10.234], [5.765, 5.762, 11.254], [1.919, 5.762, 11.254], [5.765, 1.916, 11.254], [1.919, 1.916, 11.254], [3.842, 7.689, 13.171], [3.842, 3.843, 13.171], [7.688, 7.689, 13.171], [7.688, 3.843, 13.171], [1.919, 5.766, 14.954], [1.919, 1.919, 14.954], [5.765, 5.766, 14.954], [5.765, 1.919, 14.954], [3.845, 7.69, 16.77], [3.845, 3.844, 16.77], [7.691, 7.69, 16.77], [7.691, 3.844, 16.77], [1.92, 5.767, 18.562], [1.92, 1.921, 18.562], [5.766, 5.767, 18.562], [5.767, 1.921, 18.562], [3.847, 7.691, 20.353], [3.847, 3.845, 20.353], [7.693, 7.691, 20.353], [7.693, 3.845, 20.353], [1.923, 5.767, 22.168], [1.923, 1.921, 22.168], [5.77, 5.767, 22.168], [5.77, 1.921, 22.168]]}, "structure_relaxed_in_r2scan": {"lattice_angstrom": [[7.693, 0.0, 0.0], [0.0, 7.693, 0.0], [3.848, -1.934, 37.133]], "species": ["In", "In", "In", "In", "Y", "Y", "Y", "Y", "Si", "Si", "Si", "Si", "Si", "Si", "Si", "Si", "Si", "Si", "Si", "Si", "Si", "Si", "Si", "Si", "Si", "Si", "Si", "Si", "Si", "Si", "Si", "Si", "Si", "Si", "Si", "Si", "Si", "Si", "Si", "Si", "Si", "Si", "Si", "Si", "Si", "Si", "Si", "Si", "Si", "Si", "Si", "Si", "Si", "Si", "Si", "Si", "Si", "Si", "Si", "Si", "Si", "Si", "Si", "Si", "Si", "Si", "Si", "Si", "Si", "Si", "Si", "Si", "Y", "Y", "Y", "Y", "In", "In", "In", "In", "Y", "Y", "Y", "Y", "In", "In", "In", "In", "Y", "Y", "Y", "Y", "In", "In", "In", "In", "Y", "Y", "Y", "Y"], "cartesian_positions_angstrom": [[7.695, 1.93, -13.19], [7.695, 5.777, -13.19], [3.848, 5.777, -13.19], [3.848, 1.93, -13.19], [5.773, 3.853, -11.261], [1.927, 3.853, -11.261], [5.773, 7.699, -11.261], [1.927, 7.699, -11.26], [7.699, 1.931, -10.24], [3.853, 1.931, -10.24], [7.699, 5.777, -10.24], [3.853, 5.777, -10.24], [1.932, 5.772, -8.824], [1.932, 1.926, -8.824], [5.778, 5.772, -8.824], [5.778, 1.926, -8.824], [1.926, 7.695, -7.476], [1.925, 3.849, -7.476], [5.772, 3.849, -7.476], [5.772, 7.695, -7.476], [3.848, 3.848, -6.122], [3.848, 0.001, -6.122], [0.002, 3.848, -6.121], [0.002, 0.001, -6.122], [3.846, 5.77, -4.76], [3.846, 1.923, -4.76], [0.0, 5.77, -4.76], [0.0, 1.923, -4.76], [5.77, 1.923, -3.4], [5.77, 5.77, -3.4], [1.923, 1.923, -3.4], [1.923, 5.77, -3.4], [5.77, 3.846, -2.04], [5.77, 7.693, -2.04], [1.923, 3.846, -2.04], [1.923, 7.693, -2.04], [0.0, 0.0, -0.68], [0.0, 3.846, -0.68], [3.846, 0.0, -0.68], [3.846, 3.846, -0.68], [0.0, 1.923, 0.68], [0.0, 5.77, 0.68], [3.846, 1.923, 0.68], [3.846, 5.77, 0.68], [1.923, 5.77, 2.04], [1.923, 1.923, 2.04], [5.77, 5.77, 2.04], [5.77, 1.923, 2.04], [1.923, 7.693, 3.4], [1.923, 3.846, 3.4], [5.77, 7.693, 3.4], [5.77, 3.846, 3.4], [3.846, 3.846, 4.76], [3.846, 0.0, 4.76], [0.0, 3.846, 4.76], [0.0, 0.0, 4.76], [3.845, 5.769, 6.12], [3.845, 1.923, 6.12], [7.692, 5.77, 6.122], [7.692, 1.923, 6.122], [5.766, 1.919, 7.474], [1.923, 5.765, 7.474], [5.767, 5.765, 7.474], [1.923, 1.919, 7.474], [5.768, 7.688, 8.821], [5.768, 3.841, 8.821], [1.922, 3.841, 8.821], [1.921, 7.688, 8.821], [3.844, 3.84, 10.234], [3.844, 7.687, 10.234], [7.69, 3.84, 10.234], [7.69, 7.687, 10.234], [5.765, 5.762, 11.254], [1.919, 5.762, 11.254], [5.765, 1.916, 11.254], [1.919, 1.916, 11.254], [3.842, 7.689, 13.171], [3.842, 3.843, 13.171], [7.688, 7.689, 13.171], [7.688, 3.843, 13.171], [1.919, 5.766, 14.954], [1.919, 1.919, 14.954], [5.765, 5.766, 14.954], [5.765, 1.919, 14.954], [3.845, 7.69, 16.77], [3.845, 3.844, 16.77], [7.691, 7.69, 16.77], [7.691, 3.844, 16.77], [1.92, 5.767, 18.562], [1.92, 1.921, 18.562], [5.766, 5.767, 18.562], [5.767, 1.921, 18.562], [3.847, 7.691, 20.353], [3.847, 3.845, 20.353], [7.693, 7.691, 20.353], [7.693, 3.845, 20.353], [1.923, 5.767, 22.168], [1.923, 1.921, 22.168], [5.77, 5.767, 22.168], [5.77, 1.921, 22.168]]}}, {"contact_face": "(111)", "contact_strains_percent": [2.5, -1.4], "area_angstrom2": 74.0, "formula": "In18Si95Y23", "electron_barrier_eV": 0.11, "hole_barrier_eV": 1.01, "interface_energy_J_per_m2": 0.04, "rough_electron_barriers_at_the_semiconductors_upper_and_lower_faces_from_the_field_in_its_middle_eV": [-0.01, 0.23], "k_mesh": [6, 2, 1], "largest_force_eV_per_angstrom": 0.087, "relaxation_settled": true, "thickest_mixed_layer_angstrom": 3.1, "contact_atoms": 41, "contact_atoms_over_3.6_angstrom_from_the_semiconductors": 17, "structure_from_the_learned_potential": {"lattice_angstrom": [[3.846, 3.846, 0.0], [-11.539, 7.693, 0.0], [0.6, 0.802, 39.854]], "species": ["In", "In", "In", "In", "Y", "Y", "In", "Si", "In", "Y", "Y", "Si", "Y", "Si", "Si", "Si", "Y", "Si", "Si", "Si", "Si", "Si", "Si", "Si", "Si", "Si", "Si", "Si", "Si", "Si", "Si", "Si", "Si", "Si", "Si", "Si", "Si", "Si", "Si", "Si", "Si", "Si", "Si", "Si", "Si", "Si", "Si", "Si", "Si", "Si", "Si", "Si", "Si", "Si", "Si", "Si", "Si", "Si", "Si", "Si", "Si", "Si", "Si", "Si", "Si", "Si", "Si", "Si", "Si", "Si", "Si", "Si", "Si", "Si", "Si", "Si", "Si", "Si", "Si", "Si", "Si", "Si", "Si", "Si", "Si", "Si", "Si", "Si", "Si", "Si", "Si", "Si", "Si", "Si", "Si", "Si", "Si", "Si", "Si", "Si", "Si", "Si", "Y", "Y", "Y", "Y", "Y", "Si", "Si", "Si", "Si", "In", "Si", "In", "In", "Y", "Y", "Y", "In", "In", "In", "Y", "Y", "Y", "In", "In", "In", "Y", "Y", "Y", "In", "In", "In", "Y", "Y", "Y"], "cartesian_positions_angstrom": [[2.242, 5.166, -15.919], [-3.377, 6.822, -15.877], [-8.894, 7.59, -15.628], [-1.36, 4.31, -14.946], [-6.156, 5.849, -14.708], [-7.946, 10.415, -14.302], [-5.33, 8.766, -13.985], [-3.865, 4.236, -13.703], [0.604, 2.046, -13.699], [1.087, 5.263, -13.15], [-2.366, 6.556, -12.736], [-7.233, 5.348, -12.177], [-9.11, 7.574, -11.99], [3.388, 4.105, -11.728], [-0.782, 3.766, -11.576], [-3.223, 3.808, -11.435], [-5.699, 7.666, -11.091], [-7.725, 9.732, -10.528], [-0.004, 5.674, -10.217], [-3.76, 5.737, -10.203], [-0.105, 1.974, -10.197], [-7.68, 5.905, -9.994], [1.948, 1.982, -8.987], [-1.903, 5.795, -8.81], [-5.899, 9.677, -8.891], [-1.954, 1.879, -8.78], [-5.69, 5.715, -8.777], [-9.635, 7.762, -7.544], [-5.772, 7.714, -7.507], [-1.913, 3.843, -7.472], [1.921, 3.804, -7.473], [-1.898, 7.671, -7.417], [3.851, 3.852, -6.131], [-3.855, 7.708, -6.12], [-7.712, 7.691, -6.15], [0.005, 3.83, -6.115], [-3.817, 3.852, -6.098], [0.0, 1.923, -4.76], [-7.693, 5.77, -4.76], [-7.693, 9.616, -4.76], [0.0, 5.77, -4.76], [-3.846, 5.77, -4.76], [-5.77, 9.616, -3.4], [-1.923, 5.77, -3.4], [-5.77, 5.77, -3.4], [1.923, 1.923, -3.4], [-1.923, 1.923, -3.4], [-9.616, 7.693, -2.04], [-1.923, 7.693, -2.04], [-5.77, 7.693, -2.04], [1.923, 3.846, -2.04], [-1.923, 3.846, -2.04], [-3.846, 7.693, -0.68], [0.0, 3.846, -0.68], [-3.846, 3.846, -0.68], [-7.693, 7.693, -0.68], [3.846, 3.846, -0.68], [-7.693, 5.77, 0.68], [0.0, 5.77, 0.68], [-3.846, 5.77, 0.68], [-7.693, 9.616, 0.68], [0.0, 1.923, 0.68], [-1.923, 5.77, 2.04], [1.923, 1.923, 2.04], [-1.923, 1.923, 2.04], [-5.77, 5.77, 2.04], [-5.77, 9.616, 2.04], [-1.923, 7.693, 3.4], [1.923, 3.846, 3.4], [-1.923, 3.846, 3.4], [-5.77, 7.693, 3.4], [-9.616, 7.693, 3.4], [0.0, 3.846, 4.76], [-7.693, 7.693, 4.76], [3.846, 3.846, 4.76], [-3.846, 3.846, 4.76], [-3.846, 7.693, 4.76], [-0.007, 5.77, 6.123], [-7.698, 9.614, 6.122], [-0.013, 1.924, 6.115], [-3.844, 5.769, 6.123], [-7.683, 5.768, 6.117], [-5.76, 9.6, 7.466], [1.903, 1.922, 7.472], [-1.933, 1.939, 7.484], [-5.762, 5.749, 7.489], [-1.926, 5.767, 7.49], [1.884, 3.853, 8.814], [-9.629, 7.678, 8.81], [-5.732, 7.682, 8.825], [-1.95, 3.855, 8.859], [-5.743, 3.83, 8.861], [-7.733, 11.446, 10.142], [-7.678, 7.75, 10.127], [-0.024, 3.902, 10.211], [-3.812, 7.644, 10.226], [-3.845, 3.838, 10.283], [-0.089, 1.9, 11.442], [-7.54, 5.796, 11.462], [-7.739, 9.566, 11.608], [-0.002, 5.767, 11.679], [-3.768, 5.761, 11.67], [-9.676, 7.601, 12.536], [1.936, 3.747, 12.806], [-5.686, 7.801, 12.726], [-1.883, 3.829, 12.955], [-5.689, 3.877, 13.043], [0.057, 1.812, 13.737], [-7.72, 5.914, 13.753], [-3.823, 5.869, 14.053], [0.218, 5.702, 14.105], [-8.177, 9.001, 14.842], [-1.782, 5.635, 15.414], [-5.881, 6.591, 15.698], [3.556, 4.012, 15.841], [0.277, 3.404, 16.068], [-5.243, 9.888, 16.252], [-3.927, 3.914, 16.303], [-3.374, 7.368, 17.421], [-8.074, 8.927, 17.806], [-2.077, 1.887, 17.725], [-1.356, 5.155, 18.531], [-10.954, 8.018, 18.883], [-6.16, 6.269, 18.72], [-4.161, 4.095, 19.913], [1.388, 3.367, 19.577], [-5.267, 9.322, 19.559], [-1.528, 2.412, 20.821], [-8.094, 8.682, 20.936], [-3.271, 7.042, 20.878], [-0.706, 5.363, 21.745], [-10.886, 8.0, 22.189], [-6.094, 6.09, 21.954], [1.534, 3.43, 22.965], [-5.299, 9.325, 22.79], [-3.523, 4.031, 23.441]]}, "structure_relaxed_in_r2scan": {"lattice_angstrom": [[3.846, 3.846, 0.0], [-11.539, 7.693, 0.0], [0.554, 0.715, 39.928]], "species": ["In", "In", "In", "In", "Y", "Y", "In", "Si", "In", "Y", "Y", "Si", "Y", "Si", "Si", "Si", "Y", "Si", "Si", "Si", "Si", "Si", "Si", "Si", "Si", "Si", "Si", "Si", "Si", "Si", "Si", "Si", "Si", "Si", "Si", "Si", "Si", "Si", "Si", "Si", "Si", "Si", "Si", "Si", "Si", "Si", "Si", "Si", "Si", "Si", "Si", "Si", "Si", "Si", "Si", "Si", "Si", "Si", "Si", "Si", "Si", "Si", "Si", "Si", "Si", "Si", "Si", "Si", "Si", "Si", "Si", "Si", "Si", "Si", "Si", "Si", "Si", "Si", "Si", "Si", "Si", "Si", "Si", "Si", "Si", "Si", "Si", "Si", "Si", "Si", "Si", "Si", "Si", "Si", "Si", "Si", "Si", "Si", "Si", "Si", "Si", "Si", "Y", "Y", "Y", "Y", "Y", "Si", "Si", "Si", "Si", "In", "Si", "In", "In", "Y", "Y", "Y", "In", "In", "In", "Y", "Y", "Y", "In", "In", "In", "Y", "Y", "Y", "In", "In", "In", "Y", "Y", "Y"], "cartesian_positions_angstrom": [[2.193, 5.259, -15.938], [-3.387, 6.831, -15.943], [-8.864, 7.612, -15.72], [-1.349, 4.329, -14.974], [-6.165, 5.812, -14.701], [-7.933, 10.497, -14.434], [-5.377, 8.747, -13.991], [-3.915, 4.154, -13.705], [0.64, 2.053, -13.773], [1.079, 5.219, -13.138], [-2.441, 6.466, -12.778], [-7.232, 5.293, -12.195], [-9.011, 7.593, -12.114], [3.479, 4.051, -11.751], [-0.786, 3.802, -11.537], [-3.226, 3.793, -11.451], [-5.687, 7.671, -11.091], [-7.738, 9.713, -10.482], [0.025, 5.668, -10.189], [-3.768, 5.713, -10.194], [-0.104, 1.954, -10.232], [-7.713, 5.978, -10.033], [1.928, 1.979, -8.973], [-1.898, 5.783, -8.815], [-5.898, 9.657, -8.865], [-1.927, 1.881, -8.771], [-5.717, 5.705, -8.792], [-9.641, 7.753, -7.541], [-5.777, 7.695, -7.495], [-1.908, 3.839, -7.468], [1.917, 3.803, -7.462], [-1.91, 7.664, -7.424], [3.848, 3.849, -6.128], [-3.859, 7.703, -6.115], [-7.717, 7.688, -6.148], [0.001, 3.836, -6.106], [-3.823, 3.852, -6.103], [0.0, 1.923, -4.76], [-7.693, 5.77, -4.76], [-7.693, 9.616, -4.76], [0.0, 5.77, -4.76], [-3.846, 5.77, -4.76], [-5.77, 9.616, -3.4], [-1.923, 5.77, -3.4], [-5.77, 5.77, -3.4], [1.923, 1.923, -3.4], [-1.923, 1.923, -3.4], [-9.616, 7.693, -2.04], [-1.923, 7.693, -2.04], [-5.77, 7.693, -2.04], [1.923, 3.846, -2.04], [-1.923, 3.846, -2.04], [-3.846, 7.693, -0.68], [0.0, 3.846, -0.68], [-3.846, 3.846, -0.68], [-7.693, 7.693, -0.68], [3.846, 3.846, -0.68], [-7.693, 5.77, 0.68], [0.0, 5.77, 0.68], [-3.846, 5.77, 0.68], [-7.693, 9.616, 0.68], [0.0, 1.923, 0.68], [-1.923, 5.77, 2.04], [1.923, 1.923, 2.04], [-1.923, 1.923, 2.04], [-5.77, 5.77, 2.04], [-5.77, 9.616, 2.04], [-1.923, 7.693, 3.4], [1.923, 3.846, 3.4], [-1.923, 3.846, 3.4], [-5.77, 7.693, 3.4], [-9.616, 7.693, 3.4], [0.0, 3.846, 4.76], [-7.693, 7.693, 4.76], [3.846, 3.846, 4.76], [-3.846, 3.846, 4.76], [-3.846, 7.693, 4.76], [-0.005, 5.773, 6.126], [-7.688, 9.615, 6.123], [-0.005, 1.925, 6.12], [-3.837, 5.764, 6.122], [-7.675, 5.767, 6.116], [-5.75, 9.604, 7.466], [1.916, 1.925, 7.477], [-1.93, 1.956, 7.486], [-5.754, 5.735, 7.483], [-1.925, 5.764, 7.5], [1.877, 3.868, 8.805], [-9.616, 7.681, 8.818], [-5.706, 7.671, 8.799], [-1.944, 3.862, 8.89], [-5.751, 3.823, 8.881], [-7.743, 11.51, 10.113], [-7.624, 7.689, 10.1], [-0.0, 3.902, 10.239], [-3.816, 7.648, 10.249], [-3.85, 3.838, 10.311], [-0.038, 1.918, 11.488], [-7.427, 5.772, 11.502], [-7.667, 9.594, 11.499], [0.04, 5.774, 11.714], [-3.741, 5.761, 11.701], [-9.581, 7.631, 12.333], [2.052, 3.77, 12.822], [-5.68, 7.831, 12.731], [-1.808, 3.824, 12.937], [-5.662, 3.899, 13.059], [0.269, 1.714, 13.783], [-7.752, 6.006, 13.765], [-3.779, 5.888, 14.046], [0.279, 5.718, 14.126], [-8.255, 9.005, 14.821], [-1.756, 5.667, 15.421], [-5.866, 6.592, 15.666], [3.464, 3.996, 15.91], [0.227, 3.439, 16.035], [-5.315, 9.852, 16.26], [-3.904, 3.948, 16.283], [-3.307, 7.436, 17.46], [-8.146, 8.914, 17.792], [-2.075, 1.918, 17.762], [-1.376, 5.152, 18.511], [-11.018, 7.987, 18.901], [-6.114, 6.367, 18.679], [-4.171, 4.074, 19.895], [1.3, 3.37, 19.593], [-5.228, 9.395, 19.645], [-1.568, 2.381, 20.875], [-8.134, 8.69, 20.937], [-3.306, 7.048, 20.87], [-0.77, 5.368, 21.752], [-10.936, 7.964, 22.18], [-6.172, 6.081, 21.97], [1.48, 3.385, 23.0], [-5.356, 9.246, 22.87], [-3.59, 4.035, 23.469]]}}, {"contact_face": "(100)", "contact_strains_percent": [2.5, 2.5], "area_angstrom2": 74.0, "formula": "In20Si91Y29", "electron_barrier_eV": 0.06, "hole_barrier_eV": 1.06, "interface_energy_J_per_m2": -0.01, "k_mesh": [4, 4, 1], "largest_force_eV_per_angstrom": 0.096, "relaxation_settled": true, "thickest_mixed_layer_angstrom": 1.9, "contact_atoms": 49, "contact_atoms_over_3.6_angstrom_from_the_semiconductors": 29, "structure_from_the_learned_potential": {"lattice_angstrom": [[3.846, 7.693, 0.0], [-7.693, 3.846, 0.0], [0.339, -1.14, 42.332]], "species": ["In", "In", "In", "In", "In", "Y", "Y", "Y", "Y", "Si", "Si", "Si", "Y", "Y", "Y", "Si", "Si", "Si", "Si", "Si", "Si", "Si", "Si", "Si", "Si", "Si", "Si", "Si", "Si", "Si", "Si", "Si", "Si", "Si", "Si", "Si", "Si", "Si", "Si", "Si", "Si", "Si", "Si", "Si", "Si", "Si", "Si", "Si", "Si", "Si", "Si", "Si", "Si", "Si", "Si", "Si", "Si", "Si", "Si", "Si", "Si", "Si", "Si", "Si", "Si", "Si", "Si", "Si", "Si", "Si", "Si", "Si", "Si", "Si", "Si", "Si", "Si", "Si", "Si", "Si", "Si", "Si", "Si", "Si", "Si", "Si", "Si", "Si", "Si", "Si", "Si", "Si", "Si", "Si", "Si", "Si", "Si", "Si", "Si", "Si", "Y", "Y", "Y", "Si", "Si", "Si", "Y", "Y", "Y", "Y", "In", "In", "In", "In", "In", "Y", "Y", "Y", "Y", "Y", "In", "In", "In", "In", "In", "Y", "Y", "Y", "Y", "Y", "In", "In", "In", "In", "In", "Y", "Y", "Y", "Y", "Y"], "cartesian_positions_angstrom": [[-3.773, 7.714, -15.223], [0.429, 1.658, -15.055], [-4.425, 2.23, -15.131], [-1.616, 4.396, -14.711], [1.591, 7.168, -14.657], [-4.49, 5.201, -13.332], [-3.249, 10.208, -13.276], [1.102, 4.359, -12.912], [-1.143, 7.211, -12.835], [-4.222, 2.316, -12.394], [0.343, 1.549, -12.353], [-3.881, 7.707, -11.875], [-2.042, 3.767, -11.258], [2.033, 7.757, -11.196], [-5.766, 3.855, -10.535], [0.008, 5.743, -10.424], [-3.793, 5.942, -10.343], [-3.881, 9.453, -10.315], [-0.116, 9.286, -10.159], [0.128, 2.298, -10.135], [-1.858, 5.807, -8.949], [1.873, 5.727, -8.937], [-1.918, 1.935, -8.862], [-5.645, 5.933, -8.755], [-2.022, 9.463, -8.756], [1.946, 7.66, -7.544], [-1.948, 3.888, -7.536], [-5.768, 3.849, -7.484], [-1.911, 7.604, -7.416], [1.92, 3.938, -7.405], [0.041, 7.688, -6.126], [-3.842, 3.847, -6.136], [-3.84, 7.694, -6.084], [-7.697, 3.849, -6.14], [-0.038, 3.852, -6.124], [0.0, 9.616, -4.76], [-3.846, 5.77, -4.76], [-3.846, 9.616, -4.76], [0.0, 1.923, -4.76], [0.0, 5.77, -4.76], [1.923, 5.77, -3.4], [-1.923, 1.923, -3.4], [-1.923, 5.77, -3.4], [-1.923, 9.616, -3.4], [-5.77, 5.77, -3.4], [1.923, 7.693, -2.04], [-1.923, 3.846, -2.04], [-1.923, 7.693, -2.04], [-5.77, 3.846, -2.04], [-5.77, 7.693, -2.04], [-3.846, 7.693, -0.68], [-7.693, 3.846, -0.68], [0.0, 3.846, -0.68], [0.0, 7.693, -0.68], [-3.846, 3.846, -0.68], [-3.846, 9.616, 0.68], [0.0, 1.923, 0.68], [0.0, 5.77, 0.68], [0.0, 9.616, 0.68], [-3.846, 5.77, 0.68], [-1.923, 5.77, 2.04], [-1.923, 9.616, 2.04], [-5.77, 5.77, 2.04], [1.923, 5.77, 2.04], [-1.923, 1.923, 2.04], [-1.923, 7.693, 3.4], [-5.77, 3.846, 3.4], [-5.77, 7.693, 3.4], [1.923, 7.693, 3.4], [-1.923, 3.846, 3.4], [0.0, 3.846, 4.76], [0.0, 7.693, 4.76], [-3.846, 3.846, 4.76], [-3.846, 7.693, 4.76], [-3.846, 11.539, 4.76], [-0.024, 5.777, 6.112], [0.003, 9.623, 6.132], [-3.85, 5.761, 6.132], [-3.83, 9.608, 6.112], [-0.001, 1.923, 6.117], [1.919, 5.766, 7.423], [-5.782, 5.726, 7.486], [-1.913, 1.956, 7.487], [-1.921, 9.617, 7.501], [-1.931, 5.76, 7.506], [1.827, 3.84, 8.762], [2.014, 7.689, 8.764], [-1.927, 7.689, 8.846], [-5.815, 3.819, 8.901], [-1.882, 3.861, 8.904], [-4.011, 7.801, 10.108], [0.158, 7.573, 10.11], [-3.85, 3.84, 10.212], [0.043, 3.78, 10.306], [-0.044, 0.044, 10.304], [-4.205, 5.882, 11.489], [-3.502, 1.796, 11.499], [0.163, 5.719, 11.688], [-4.015, 9.65, 11.691], [-0.006, 1.91, 11.784], [-1.929, 7.685, 11.892], [-1.999, 3.949, 12.58], [-5.698, 3.727, 12.593], [1.921, 5.773, 13.232], [-3.476, 6.114, 13.72], [-0.382, 9.248, 13.73], [-1.425, 0.795, 14.256], [1.421, 3.044, 14.226], [-0.589, 6.391, 14.646], [-3.272, 8.974, 14.653], [-1.384, 3.513, 16.061], [-6.317, 4.162, 16.048], [-3.54, 6.216, 16.442], [-0.342, 9.16, 16.455], [1.909, 5.752, 16.565], [-3.809, 3.841, 18.495], [-6.204, 6.805, 18.052], [-0.86, 6.115, 18.158], [-3.027, 9.347, 18.182], [2.297, 8.52, 18.112], [-0.503, 8.781, 20.093], [-6.606, 4.355, 20.122], [-1.017, 3.354, 20.121], [-3.427, 6.665, 19.999], [1.863, 5.71, 19.871], [-3.817, 3.84, 21.95], [-5.941, 6.98, 21.856], [-0.828, 6.064, 21.819], [-3.192, 9.358, 21.863], [2.136, 8.342, 21.788], [-0.578, 8.726, 23.647], [-6.602, 4.386, 23.582], [-1.02, 3.379, 23.559], [-3.348, 6.642, 23.809], [1.82, 5.71, 23.689], [-3.852, 3.798, 25.429], [-6.186, 6.955, 25.629], [-0.69, 5.994, 25.63], [-3.18, 9.427, 25.518], [2.199, 8.474, 25.296]]}, "structure_relaxed_in_r2scan": {"lattice_angstrom": [[3.846, 7.693, 0.0], [-7.693, 3.846, 0.0], [0.37, -1.166, 42.322]], "species": ["In", "In", "In", "In", "In", "Y", "Y", "Y", "Y", "Si", "Si", "Si", "Y", "Y", "Y", "Si", "Si", "Si", "Si", "Si", "Si", "Si", "Si", "Si", "Si", "Si", "Si", "Si", "Si", "Si", "Si", "Si", "Si", "Si", "Si", "Si", "Si", "Si", "Si", "Si", "Si", "Si", "Si", "Si", "Si", "Si", "Si", "Si", "Si", "Si", "Si", "Si", "Si", "Si", "Si", "Si", "Si", "Si", "Si", "Si", "Si", "Si", "Si", "Si", "Si", "Si", "Si", "Si", "Si", "Si", "Si", "Si", "Si", "Si", "Si", "Si", "Si", "Si", "Si", "Si", "Si", "Si", "Si", "Si", "Si", "Si", "Si", "Si", "Si", "Si", "Si", "Si", "Si", "Si", "Si", "Si", "Si", "Si", "Si", "Si", "Y", "Y", "Y", "Si", "Si", "Si", "Y", "Y", "Y", "Y", "In", "In", "In", "In", "In", "Y", "Y", "Y", "Y", "Y", "In", "In", "In", "In", "In", "Y", "Y", "Y", "Y", "Y", "In", "In", "In", "In", "In", "Y", "Y", "Y", "Y", "Y"], "cartesian_positions_angstrom": [[-3.833, 7.697, -15.255], [0.539, 1.662, -15.111], [-4.454, 2.2, -15.126], [-1.601, 4.416, -14.713], [1.585, 7.18, -14.696], [-4.448, 5.21, -13.271], [-3.282, 10.183, -13.254], [1.112, 4.335, -12.921], [-1.112, 7.223, -12.891], [-4.208, 2.32, -12.391], [0.323, 1.557, -12.368], [-3.861, 7.695, -11.826], [-2.004, 3.745, -11.263], [2.008, 7.78, -11.218], [-5.776, 3.855, -10.526], [0.002, 5.757, -10.449], [-3.81, 5.904, -10.341], [-3.874, 9.476, -10.329], [-0.112, 9.318, -10.144], [0.102, 2.236, -10.113], [-1.87, 5.807, -8.961], [1.873, 5.725, -8.957], [-1.928, 1.93, -8.819], [-5.667, 5.925, -8.732], [-2.017, 9.466, -8.734], [1.938, 7.651, -7.54], [-1.943, 3.892, -7.533], [-5.771, 3.848, -7.477], [-1.914, 7.593, -7.419], [1.918, 3.945, -7.412], [0.037, 7.685, -6.125], [-3.844, 3.849, -6.134], [-3.843, 7.693, -6.091], [-7.7, 3.845, -6.137], [-0.038, 3.854, -6.124], [0.0, 9.616, -4.76], [-3.846, 5.77, -4.76], [-3.846, 9.616, -4.76], [0.0, 1.923, -4.76], [0.0, 5.77, -4.76], [1.923, 5.77, -3.4], [-1.923, 1.923, -3.4], [-1.923, 5.77, -3.4], [-1.923, 9.616, -3.4], [-5.77, 5.77, -3.4], [1.923, 7.693, -2.04], [-1.923, 3.846, -2.04], [-1.923, 7.693, -2.04], [-5.77, 3.846, -2.04], [-5.77, 7.693, -2.04], [-3.846, 7.693, -0.68], [-7.693, 3.846, -0.68], [0.0, 3.846, -0.68], [0.0, 7.693, -0.68], [-3.846, 3.846, -0.68], [-3.846, 9.616, 0.68], [0.0, 1.923, 0.68], [0.0, 5.77, 0.68], [0.0, 9.616, 0.68], [-3.846, 5.77, 0.68], [-1.923, 5.77, 2.04], [-1.923, 9.616, 2.04], [-5.77, 5.77, 2.04], [1.923, 5.77, 2.04], [-1.923, 1.923, 2.04], [-1.923, 7.693, 3.4], [-5.77, 3.846, 3.4], [-5.77, 7.693, 3.4], [1.923, 7.693, 3.4], [-1.923, 3.846, 3.4], [0.0, 3.846, 4.76], [0.0, 7.693, 4.76], [-3.846, 3.846, 4.76], [-3.846, 7.693, 4.76], [-3.846, 11.539, 4.76], [-0.021, 5.778, 6.113], [0.0, 9.622, 6.133], [-3.849, 5.762, 6.133], [-3.83, 9.606, 6.112], [-0.002, 1.923, 6.114], [1.921, 5.766, 7.431], [-5.785, 5.73, 7.487], [-1.911, 1.958, 7.488], [-1.925, 9.617, 7.502], [-1.926, 5.761, 7.505], [1.818, 3.842, 8.77], [2.021, 7.69, 8.77], [-1.926, 7.69, 8.842], [-5.821, 3.826, 8.9], [-1.877, 3.859, 8.904], [-4.007, 7.787, 10.092], [0.153, 7.588, 10.093], [-3.851, 3.839, 10.179], [0.043, 3.791, 10.327], [-0.048, 0.042, 10.322], [-4.162, 5.87, 11.482], [-3.543, 1.81, 11.485], [0.137, 5.734, 11.704], [-3.99, 9.64, 11.703], [-0.009, 1.914, 11.808], [-1.928, 7.686, 11.886], [-2.022, 3.921, 12.6], [-5.681, 3.758, 12.6], [1.921, 5.767, 13.2], [-3.477, 6.101, 13.736], [-0.381, 9.266, 13.738], [-1.439, 0.801, 14.286], [1.432, 3.034, 14.277], [-0.58, 6.352, 14.615], [-3.279, 9.018, 14.627], [-1.383, 3.51, 16.079], [-6.308, 4.168, 16.08], [-3.585, 6.32, 16.476], [-0.291, 9.058, 16.484], [1.909, 5.781, 16.591], [-3.832, 3.84, 18.366], [-6.266, 6.86, 18.072], [-0.869, 6.12, 18.167], [-3.031, 9.284, 18.193], [2.39, 8.539, 18.112], [-0.371, 8.812, 20.007], [-6.533, 4.277, 20.056], [-1.116, 3.436, 20.076], [-3.549, 6.584, 19.981], [1.87, 5.764, 19.916], [-3.832, 3.83, 21.911], [-6.103, 6.939, 21.849], [-0.874, 6.168, 21.803], [-3.113, 9.267, 21.83], [2.281, 8.417, 21.808], [-0.479, 8.764, 23.681], [-6.515, 4.299, 23.682], [-1.104, 3.481, 23.605], [-3.476, 6.562, 23.785], [1.846, 5.749, 23.645], [-3.812, 3.756, 25.488], [-6.245, 6.994, 25.613], [-0.713, 6.05, 25.606], [-3.153, 9.334, 25.498], [2.266, 8.488, 25.334]]}}], "notes_on_the_results": {"notes": ["at electron barriers under 0.11 eV the Fermi level is inside r²SCAN's own conduction band, whose electrons may hold the barrier up", "in 2 of its 3 cells the two crystals have mixed, so the interface isn't abrupt: the barrier there is that of the mixed layer found, and not of the contact's own crystal and face, and the interface energy includes the heat of that reaction, as far as this thin cell and short search let it go", "the search could add or remove atoms at the chemical potentials given, as if from a reservoir, and the interface energy includes what that gained; had the two crystals been their only source, with pure elements left over, the same cells would give 0.42 J/m², or less if those elements reacted in turn"]}, "run_times": ["structure search with the learned potential PET-MAD, 4 runs (100 to 140 atoms): 374 to 686 s each on 16 vCPUs (AMD EPYC, Intel Xeon).", "r²SCAN relaxation in our DFT code, 3 runs (100 to 140 atoms): 44 to 157 s each on 16 vCPUs (AMD EPYC, Intel Xeon).", "r²SCAN single point in our DFT code (100 atoms): 259 s on 16 vCPUs (Intel Xeon).", "r²SCAN single point in our DFT code, 2 runs (136 to 140 atoms): 122 to 229 s each on 16 vCPUs (AMD EPYC)."]}